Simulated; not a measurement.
{"property": "core-level binding energies and their shifts (XPS)", "surface": "α-cristobalite SiO₂(101) with 2.4 OSiMe₃ and 2.4 OH per nm²", "species": "H2O2 (hydrogen peroxide), adsorbed whole. No atom of it is within bonding distance of the surface. It donates 2 hydrogen bonds and accepts 1 hydrogen bond.", "structure_from": "r²SCAN+rVV10 in our DFT code relaxed it, after a search with a learned potential. It's the lowest structure found in which the adsorbate stays whole, but the search also met a lower product of a reaction. In that functional it lies at -0.83 eV from the clean slab and the free adsorbate.", "series": ["Core levels after adsorption of oxidants on α-cristobalite SiO₂(101) with 2.4 OSiMe₃ and 2.4 OH per nm², changing the oxidant", "Core levels after adsorption of H2O2 on the metals, nitrides and oxides that meet in selective deposition, changing the surface", "Core levels after adsorption of H2O2 on α-cristobalite SiO₂(101), changing how the surface is ended"], "slab": "The slab was cut from the bulk crystal, with two sheets of tetrahedra. Its lowest layers are held at the bulk's places, and their cut bonds are capped with H. Its top was annealed with the learned potential PET-MAD-S 1.6, and r²SCAN+rVV10 then chose among several forms. SiMe₃ took the place of H in half of the silanols. Here its cell has 66 O, 36 Si, 50 H and 12 C in all, on 1.63 nm², which makes 0.61 of the added species per nm². The groups are crowded, and this is one of several ways to place them.", "definition": "A binding energy is the energy that takes one electron out of that atom's core shell, with the other electrons relaxed and the nuclei held, as in the main line of an X-ray photoelectron spectrum (XPS). It counts from the clean face's vacuum level, with the substrate's own lines held where they are on the clean face, as spectra are aligned in practice. A measured spectrum counts from the sample's Fermi level, and so lies several eV lower, so it's the distances between the lines here, the substrate's included, that compare with one. A shift is this line less the other, so that a positive one is a higher binding energy. Its initial-state part is the change in the depth of the shell's Kohn–Sham level without a hole, and its final-state part is the rest, which is negative where the hole is better screened. Satellites, multiplets and vibrations are left out.", "method": "Plane-wave PAW DFT in VASP 6.6.1, in r²SCAN, HSE06 and PBEsol, all on that one structure, with a cutoff of 450 eV, real-space projectors, Gaussian smearing of 0.05 eV, the Γ point, and the Coulomb kernel cut off across the vacuum. The PAW files are O, Si_GW, H and C. Each energy is the difference of two self-consistent total energies, with and without the hole (ΔSCF). The hole is spherical and has no spin, and the rest of the core is frozen. The runs have no spin. The electron leaves the slab. Our own classical correction turns the thin slab, with a hole in every cell, into a thick solid with one hole. It treats the hole as a charge in a layered dielectric (after Komsa and Pasquarello, Phys. Rev. Lett. 110, 095505, 2013), whose permittivity is the slab's own answer to a field in r²SCAN. With a hole the bands' fillings are held, with few or no empty bands, so VASP's warnings of too few bands and of their order are expected. The energy is minimised until a step gains under 3 meV, or for at most 16 steps (twice, if those still gain over 30), in PBEsol from the ground state's orbitals, and then in each other functional from the last one's. That aims at the state which grows out of the ground state, though where the hole pulls an empty level down, electrons can drift into it. Charges are Bader's, from critic2, and count the hole's own. They're only a rough guide to a shift, since a hole makes its atom's basin swell, and the border between two atoms of one element moves easily. So a species' gain of Bader electrons overstates what the hole draws from the slab, most of all where its atom is bonded to the surface. A bond here is a distance within about 0.4 Å of the sum of two covalent radii.", "scale": "The calculation gives only differences, so each functional is made to match one measured line of each element, which no shift depends on: O 1s at 539.9 eV in H2O gas (as given by Ozaki et al., 2016); Si 2p3/2 at 107.1 eV in SiH4 gas (our estimate from the 107.3 eV that Ozaki et al., 2016 give for Si 2p, which we take for the doublet's centre).", "known_errors": "Our lab check was on OH, water and small molecules on oxides, half of them on TiO₂. r²SCAN missed 14 measured shifts between two lines of one element in one sample by 0.30 eV on average, or 11% of their mean size (HSE06 by 0.31 eV and PBEsol by 0.29 eV), and by 1.1 at most, and had the right sign in 14 of the 14 of 0.2 eV or more. It missed 4 distances between lines of unlike elements by 0.34 eV on average, or 0.16% (HSE06 by 0.26 eV and PBEsol by 0.53 eV), and by 0.5 at most. That met our own marks. It had no case like this one, with such a species on this sort of substrate, so these values' errors may be larger. On the molecules by which we chose the PAW files, r²SCAN's shifts differed on average from those of all-electron PySCF, whose whole core relaxes, by 0.03 eV for O (2%; 8 molecules; 0.05 eV in the final-state part alone) and 0.18 eV for Si (7%; 6 molecules; 0.11 eV in the final-state part alone). In tests on a few insulators and semiconductors, a line moved by 0.03 eV on average and 0.16 at most with the holes twice as far apart, at the same coverage (21 holes, in PBEsol); by 0.03 eV on average and 0.10 at most with a thicker slab (9 holes, in PBEsol); by 0.01 eV on average and 0.08 at most with a finer k-mesh (15 holes, in PBEsol); by 0.03 eV on average and 0.13 at most with a cutoff of 600 eV and exact projectors (9 holes, in r²SCAN). Between our thin slabs of one compound, the distance of the substrate's own lines from each other varies by up to about 0.4 eV (0.7 in SrTiO₃). No shift of a surface species from a free molecule was checked against measurements, and such a one also has the error of the face's vacuum level. The lines are for this coverage, and include the field of the species in the other cells. In three PBEsol tests outside metals, a quarter of the coverage moved a line by 0.14 to 0.37 eV, or 14 to 27% of the species' change to the vacuum level. A line also depends on its structure: bonds 0.02 Å shorter moved one molecule's Hf 4f by 0.22 eV.", "substrate": {"about": "Its own lines are of a hole on one atom near the clean slab's middle, which is only 7 Å under its outermost atoms, moved by their initial-state shifts to the mean of that element's atoms there.", "binding_energy_eV": {"Si 2p3/2": {"r²SCAN": 107.84, "HSE06": 107.87, "PBEsol": 107.58}, "O 1s": {"r²SCAN": 537.27, "HSE06": 537.23, "PBEsol": 537.22}}, "electronic_permittivity_in_the_slab's_middle_in_r²SCAN": 2.2, "change_of_the_vacuum_level_from_the_clean_face's_in_r²SCAN_eV": 0.16}, "lines": [{"line": "O 1s", "atom": "O1", "which_is": "O in H2O2 (which has no bond to the surface), bonded to H and O", "atoms_like_it_with_itself": 2, "bond_lengths_ang": {"H": [0.98], "O": [1.44]}, "hydrogen_bonds": ["donated to O, 1.81 Å from the H"], "height_over_the_clean_face's_outermost_heavy_atom_ang": -1.2, "doubt": "Its energy was slow to settle, probably as electrons drifted into a level that the hole pulls down. So every functional's value may include some or all of that transfer, and a measured line may be split, or lie higher. ", "binding_energy_eV": {"r²SCAN": 538.42, "HSE06": 538.54, "PBEsol": 538.41}, "shifts": [{"from": "the substrate's own line", "eV": {"r²SCAN": 1.15, "HSE06": 1.31, "PBEsol": 1.19}, "initial-state_part_in_r²SCAN_eV": 0.92, "final-state_part_in_r²SCAN_eV": 0.23}, {"from": "free H2O2's O bonded to H and O", "eV": {"r²SCAN": -2.46, "HSE06": -2.35, "PBEsol": -2.56}, "initial-state_part_in_r²SCAN_eV": -0.76, "final-state_part_in_r²SCAN_eV": -1.7}], "in_r²SCAN": {"bader_charge_without_and_with_the_hole_e": [-0.64, -0.37], "species'_gain_of_bader_electrons_with_the_hole": 0.24, "range_of_the_like_atoms'_initial-state_shifts_from_this_one_eV": [0.0, 0.2], "correction_for_the_hole's_images_already_included_eV": 2.15}}], "agreement_of_the_functionals": {"shifts_whose_sign_they_agree_on": 2, "shifts_whose_sign_they_disagree_on": 0, "their_mean_span": "0.18 eV, or 10% of the shifts' mean size"}, "clean_face's_top_atoms'_binding_energies_in_r²SCAN_eV": ["O bonded to H and Si, 3.3 Å deep: 537.76", "O bonded to 2 Si, 2.7 Å deep: 536.72"], "structure": {"about": "In Å, with z along the outward normal. The atoms with lines are numbered, and the rest of the species and the slab's nearest atoms follow.", "cell_ang": [[12.857, 0.0, 0.0], [-2.052, 12.692, 0.0], [0.0, 0.0, 23.0]], "atoms": ["O1 0.00 0.00 0.00", "O 1.27 -0.25 -0.63", "H 1.64 0.65 -0.79", "H -0.53 0.30 -0.76", "H 1.93 -1.49 -1.64", "O -1.15 1.22 -2.19", "O 2.59 2.08 -1.44", "H -1.11 2.31 0.26", "H 4.00 0.32 -0.57", "H -1.55 2.08 -2.05", "H -2.27 -1.42 -1.34", "H 2.27 1.52 1.53", "O 2.55 -2.14 -2.02", "H 0.87 2.49 1.09", "C 1.95 2.54 1.27", "H 3.79 -1.26 0.16", "Si 2.90 3.18 -0.19", "H -0.37 -2.79 0.88", "H -2.84 -1.18 0.31", "Si -1.12 0.60 -3.70", "O -0.33 -0.80 -3.57", "Si 2.81 2.32 -3.03", "C 4.38 -0.35 0.20", "H -2.81 2.51 -0.23", "C -2.93 -1.83 -0.57", "C -2.00 2.93 0.38", "H 4.21 0.12 1.18", "O 2.93 0.95 -3.88"]}, "run_times": ["the ground state of a slab in VASP, in PBEsol and then r²SCAN and then HSE06, with its answer to a field (164 atoms): 2,336 s on 16 vCPUs (AMD EPYC).", "a core hole of a slab in VASP, in PBEsol and then r²SCAN and then HSE06 (164 atoms): 1,407 s on 16 vCPUs (AMD EPYC)."]}